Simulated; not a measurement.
{"formula": "Na2TlYI6", "space_group": "R3", "property": "Bader charges", "method": {"name": "r²SCAN+rVV10, with Bader's analysis of the density", "program": "our DFT code", "known_error": "In our tests on over 100 crystals, our DFT code's and VASP's mean charges of an element differed by 0.01 e in the median, and by about 0.3 e at most, in perchlorates, where our DFT code's match a calculation with all the electrons."}, "notes": ["A Bader charge is not an oxidation state: in a salt it's usually smaller, and in an alloy it also counts how the atoms share the space.", "Our own script averages the atoms' charges, and gives any maximum of the density on a bond between two like atoms of a non-metal or metalloid to those atoms.", "The values leave out spin–orbit coupling.", "The remaining notes are on the crystal's structure and ground state.", "The gap of a halide in r²SCAN+rVV10 is typically 25 to 35% too narrow, by our tests.", "With spin–orbit coupling a gap in r²SCAN+rVV10 is usually too narrow, so it needn't be nearer the real one than the gap without."], "structure": {"cell": {"a": 7.944, "c": 22.006}, "sites": [["Na", "3a", 0, 0, 0], ["Na", "3a", 0, 0, 0.486], ["Tl", "3a", 0, 0, 0.1839], ["Y", "3a", 0, 0, 0.6712], ["I", "9b", 0.002, 0.3211, 0.746], ["I", "9b", 0.0148, 0.6289, 0.2525]], "relaxed_in": "r²SCAN+rVV10", "starting_structure": "a calculated one from the Alexandria database"}, "values": {"mean_charges_e": {"Na": 0.87, "Tl": 0.61, "Y": 1.99, "I": -0.72}, "mean_basin_volumes_Å3": {"Na": 10.2, "Tl": 33.4, "Y": 16.1, "I": 54.2}}, "ground_state": {"method": "r²SCAN+rVV10", "program": "our DFT code", "energy_above_hull_meV_per_atom": 36, "magnetic_order": "none"}, "run_times": {"this_property": ["Our DFT code, r²SCAN+rVV10 single point with Bader charges (10 atoms, 100 k-points): 49 s on 4 vCPUs (Intel Xeon)."]}}